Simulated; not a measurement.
{"formula": "ScHfRuCu", "space_group": "P4mm", "property": "relaxed structure and formation energy", "method": {"name": "r²SCAN", "program": "dft", "known_error": "On alloys and other crystals with few anions or none in our tests, it missed measured formation enthalpies by 0.05 eV per atom and volumes by 1.5% on average. Its competing phases and elements may have used any of our builds. Put on one zero, their energies agreed within 0.13 meV per atom in nine of ten, but about one magnetic run in fifty ended in another state."}, "notes": ["A learned potential took the relaxation's first steps, and DFT finished it. No distortion of lower symmetry was looked for, except any that an order of spins or orbitals brings, so the crystal may be unstable against one.", "The values with spin–orbit coupling rest on a further run, with no atom moved. All the others leave it out.", "The hull is built from a list of measured and predicted phases of these elements, in the same method. Most of those were relaxed by a learned potential and then loosely by DFT, which in a few left the potential's cell as it was.", "In our tests the cohesive energies of 22 transition metals missed by 0.4 eV per atom on average, and a compound carries its elements' errors in proportion.", "The states at the Fermi level are averaged over about 0.1 eV.", "The formation energy is relative to hcp Sc (ferromagnetic in r²SCAN, unlike the real metal; the moments lower that metal by about 40 meV per Sc atom), hcp Hf, hcp Ru and fcc Cu.", "Our list of phases has no other structure of this formula, so none was compared."], "values": {"formation_energy_eV_per_atom": -0.492, "energy_above_hull_meV_per_atom": 74, "cohesive_energy_eV_per_atom": 5.64, "band_gap_eV": 0.0, "states_at_fermi_level_per_eV_per_atom": 0.55, "unenhanced_sommerfeld_coefficient_mJ_per_K2_per_mol_of_atoms": 1.3, "density_g_per_cm3": 9.56, "volume_Å3_per_atom": 16.86, "magnetic_order": "none", "formation_energy_with_spin_orbit_eV_per_atom": -0.496, "band_gap_with_spin_orbit_eV": 0.0, "states_at_fermi_level_with_spin_orbit_per_eV_per_atom": 0.54, "dimensions_of_bonding": 3, "is_polar": true, "nearest_neighbours_Å": {"Hf–Ru": 2.74, "Hf–Cu": 2.8, "Sc–Ru": 2.83}, "neighbours": {"Sc": "4 Ru at 2.83 Å, 4 Cu at 2.83 Å, 2 Hf at 3.17 and 3.29 Å and 4 Sc at 3.23 Å", "Hf": "4 Ru at 2.74 Å, 4 Cu at 2.80 Å, 2 Sc at 3.17 and 3.29 Å and 4 Hf at 3.23 Å", "Ru": "4 Hf at 2.74 Å, 4 Sc at 2.83 Å, 2 Cu at 3.13 and 3.33 Å and 4 Ru at 3.23 Å", "Cu": "4 Hf at 2.80 Å, 4 Sc at 2.83 Å, 2 Ru at 3.13 and 3.33 Å and 4 Cu at 3.23 Å"}, "lowest_mixture_of_other_formulas": [{"formula": "ScCu", "space_group": "Pm-3m", "share_of_atoms": 0.5, "formation_energy_eV_per_atom": -0.27, "structure_is_from": "the Materials Project"}, {"formula": "HfRu", "space_group": "Pm-3m", "share_of_atoms": 0.5, "formation_energy_eV_per_atom": -0.864, "structure_is_from": "the Materials Project"}], "energy_above_that_mixture_meV_per_atom": 74}, "structure": {"cell": {"a": 3.231, "c": 6.458}, "sites": [["Sc", "1a", 0, 0, 0], ["Hf", "1a", 0, 0, 0.4912], ["Ru", "1b", 0.5, 0.5, 0.2575], ["Cu", "1b", 0.5, 0.5, 0.7423]], "relaxed_in": "r²SCAN", "before_relaxation": {"source": "a calculated one from the Alexandria database", "space_group": "P4mm", "cell": {"a": 3.242, "c": 6.538}, "sites": [["Sc", "1a", 0, 0, 0], ["Hf", "1a", 0, 0, 0.4895], ["Ru", "1b", 0.5, 0.5, 0.2566], ["Cu", "1b", 0.5, 0.5, 0.7419]]}}, "notes_on_the_results": {"notes": ["No lower state came from starting with parallel or opposed spins."]}, "run_times": {"relaxation_and_ground_state": ["The learned potential PET-MAD, first guess at the structure, which DFT may not use (4 atoms): 11 s on 4 vCPUs (AMD EPYC).", "r²SCAN single point, 10 runs: from 5 s (4 atoms, 486 k-points, light settings) to 26 s (8 atoms, 256 k-points, spin-polarised, light settings) on 4 vCPUs, summing to 2.1 min.", "r²SCAN relaxation (4 atoms, 512 k-points, 5 steps): 28 s on 4 vCPUs (Intel Xeon).", "r²SCAN relaxation (4 atoms, 3,150 k-points, 5 steps): 16 s on 16 vCPUs (AMD EPYC).", "r²SCAN single point with band energies (4 atoms, 648 k-points, bands at 277 k-points): 12 s on 4 vCPUs (AMD EPYC).", "r²SCAN single point with density of states (4 atoms, 1,944 k-points): 22 s on 4 vCPUs (AMD EPYC).", "r²SCAN+SOC single point with density of states (4 atoms, 1,944 k-points): 21 s on 16 vCPUs (AMD EPYC).", "Together these used 23 vCPU-minutes."]}}